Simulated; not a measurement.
{"formula": "NiPt5Se12", "space_group": "C2/m", "property": "plasma frequency and Fermi velocity", "method": {"name": "r²SCAN+rVV10", "program": "The DFT code and BoltzTraP2 26.3.1", "known_error": "In our tests on 28 metals, its plasma frequencies missed the measured ones by 13% in the median and were mostly too high, most of all in the magnets Fe and FeSn, at 1.7 and 2.6 times the measured."}, "notes": ["BoltzTraP2 interpolated the bands from 459 irreducible k-points. The sums over the Fermi surface are at 300 K, without spin–orbit coupling. The plasma frequency is Drude's, unscreened. All electrons are taken to have one mean free path λ, which isn't calculated. Correlations that make electrons heavier are left out."], "caution": "Some of these results are doubtful; see the notes after them.", "structure": {"cell": {"a": 6.367, "b": 11.029, "c": 11.198, "beta": 100.89}, "sites": [["Ni", "2a", 0, 0, 0], ["Pt", "2d", 0, 0.5, 0.5], ["Pt", "4g", 0, 0.3334, 0], ["Pt", "4h", 0, 0.1667, 0.5], ["Se", "4i", 0.1266, 0, 0.3797], ["Se", "4i", 0.2828, 0, 0.8841], ["Se", "8j", 0.1993, 0.1607, 0.116], ["Se", "8j", 0.1265, 0.3334, 0.3788]], "relaxed_in": "r²SCAN+rVV10", "starting_structure": "a calculated one from the Alexandria database"}, "values": {"plasma_frequency_eV": 0.69, "rms_fermi_velocity_1e5_m_per_s": 1.93, "resistivity_times_mean_free_path_1e-16_ohm_m2": 223, "lowest_plasma_frequency_eV": 0.59, "highest_plasma_frequency_eV": 0.82, "resistivity_times_mean_free_path_along_best_axis_1e-16_ohm_m2": 163, "resistivity_times_mean_free_path_along_worst_axis_1e-16_ohm_m2": 289}, "ground_state": {"method": "r²SCAN+rVV10", "program": "dft", "energy_above_hull_meV_per_atom": 13, "magnetic_order": "none"}, "notes_on_the_results": {"notes": ["The plasma frequency is 0.82 eV at 8° from the normal to the ab plane, 0.62 at 8° from a and 0.59 along b, with a root mean square of 0.69. On their own k-mesh, these sums have 0.10 states per eV and atom at the Fermi level.", "The resistivity times λ is 163 × 10⁻¹⁶ Ω m² at 9° from the normal to the ab plane, 257 at 9° from a and 289 along b, with a harmonic mean of 223.", "In this method it has few carriers, whose number rests on a slight overlap of the bands, so these figures are only rough.", "The remaining notes are on the crystal's structure and ground state.", "The ground state's bands, in r²SCAN+rVV10, touch or overlap only slightly, and that functional can close a real gap."]}, "run_times": {"this_property": ["r²SCAN+rVV10 single point with band energies, 5 runs (18 atoms, 120 k-points): from 36 s (bands at 72 k-points) to 99 s (bands at 459 k-points) on 16 vCPUs (AMD EPYC), summing to 5.2 min.", "BoltzTraP2, band interpolation and Boltzmann transport, 3 runs (18 atoms, 5 bands): from 2 s (72 irreducible k-points) to 3 s (459 irreducible k-points) on 4 vCPUs (AMD EPYC), summing to 7 s.", "Together these used 83 vCPU-minutes."]}}